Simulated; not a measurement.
{"formula": "La3Pt4Cu2", "space_group": "C2/m", "property": "Bader charges", "method": {"name": "r²SCAN, with Bader's analysis of the density", "program": "our DFT code", "known_error": "In our tests on over 100 crystals, our DFT code's and VASP's mean charges of an element differed by 0.01 e in the median, and by about 0.3 e at most, in perchlorates, where our DFT code's match a calculation with all the electrons."}, "notes": ["Sites are numbered by element in the order of the structure's list, and are given only where an element's atoms differ by 0.05 e or more.", "A Bader charge is not an oxidation state: in a salt it's usually smaller, and in an alloy it also counts how the atoms share the space.", "Our own script averages the atoms' charges, and gives any maximum of the density on a bond between two like atoms of a non-metal or metalloid to those atoms.", "Electrons between the atoms, as in an electride, count as an atom's unless the density has a maximum there.", "The values leave out spin–orbit coupling."], "values": {"mean_charges_e": {"La": 1.67, "Pt": -1.17, "Cu": -0.16}, "charges_of_unlike_sites_e": {"Pt1": -1.22, "Pt2": -1.12}, "mean_basin_volumes_Å3": {"La": 20.8, "Pt": 25.8, "Cu": 15.9}}, "structure": {"cell": {"a": 11.035, "b": 4.371, "c": 8.643, "beta": 108.98}, "sites": [["La", "2a", 0, 0, 0], ["La", "4i", 0.3352, 0, 0.3281], ["Pt", "4i", 0.0637, 0, 0.3879], ["Pt", "4i", 0.288, 0, 0.9346], ["Cu", "4i", 0.3859, 0, 0.7139]], "relaxed_in": "r²SCAN", "starting_structure": "a calculated one from the Alexandria database"}, "ground_state": {"method": "r²SCAN", "program": "our DFT code", "energy_above_hull_meV_per_atom": 52, "magnetic_order": "none"}, "run_times": {"this_property": ["Our DFT code, r²SCAN single point with Bader charges (9 atoms, 480 k-points): 18 s on 16 vCPUs (AMD EPYC)."]}}